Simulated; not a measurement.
{"series": "recombinative desorption, as the reaction changes (crystal: GaN; face: (10-10); cover of the other sites: none; site: two bonded surface atoms; site's atoms: In and N)", "what_changes": "the reaction", "about": "These values are gathered from the members' own records, and the series may have further members that aren't given here. A pair of members is compared in the methods that have both. The methods disagree on it if two put it in opposite orders, each by more than any stated margin, and it's otherwise too close to tell if one is within that margin. Signs are counted likewise. A percentage is null where the mean size is within the margin. Agreement between methods doesn't show that they're right.", "quantities": [{"quantity": "the reaction energy, in eV", "methods_and_checks": ["Plane-wave PAW DFT on slabs in the DFT code, with no zero-point terms. A learned potential proposed the structures, r²SCAN+rVV10 converged them, and any other method is a single point on those. This sort of step missed our check against measurements. Against 6 measured barriers to the desorption of H₂ from Si, Ge and diamond, and of HCl and HBr from Ge, with zero-point terms added and the lowest of our mechanisms for each, r²SCAN+rVV10 was off by 0.33 eV on average (15% of their mean size), and too high in 4. On the same structures the error was 0.34 eV (15%) in HSE06-D3(BJ), 0.43 eV (19%) in rev-vdW-DF2, 0.49 eV (21%) in RPBE. Of 8 differences over 0.3 eV between those cases, r²SCAN+rVV10 had the right sign in 8, and was off by 0.63 eV (39%) on average. Most of the references rest on desorption peaks with an assumed prefactor, and are uncertain by about 15%. The largest misses, on diamond, are each for one mechanism. RPBE has no dispersion term, so can put a state that dispersion binds, as it does a large adsorbed molecule, far too high. The methods' agreement is therefore also counted without it."], "members": [{"member": "CH₃* + H* → CH₄(g), at two bonded surface atoms (In–CH₃ and N–H)", "r²SCAN+rVV10": 1.9, "HSE06-D3(BJ)": 2.02, "rev-vdW-DF2": 1.72, "RPBE": 1.41, "ωB97M-V": 2.08}, {"member": "H* + H* → H₂(g), at two bonded surface atoms (In–H and N–H)", "r²SCAN+rVV10": 2.27, "HSE06-D3(BJ)": 2.4, "rev-vdW-DF2": 2.05, "RPBE": 1.89, "ωB97M-V": 2.47}], "agreement": {"margin": 0.03, "all methods but RPBE": {"on_each_member's_sign": {"agree": 2, "disagree": 0}, "on_each_pair's_order": {"agree": 1, "disagree": 0}}, "all methods": {"on_each_member's_sign": {"agree": 2, "disagree": 0}, "on_each_pair's_order": {"agree": 1, "disagree": 0}}, "HSE06-D3(BJ) against r²SCAN+rVV10": {"on_each_member's_sign": {"agree": 2, "disagree": 0}, "on_each_pair's_order": {"agree": 1, "disagree": 0}, "mean_difference": 0.125, "mean_absolute_difference_as_percent_of_the_mean_size": 6.0, "mean_absolute_difference_in_changes_between_members_as_percent_of_their_mean_size": 2.7}, "rev-vdW-DF2 against r²SCAN+rVV10": {"on_each_member's_sign": {"agree": 2, "disagree": 0}, "on_each_pair's_order": {"agree": 1, "disagree": 0}, "mean_difference": -0.2, "mean_absolute_difference_as_percent_of_the_mean_size": 9.6, "mean_absolute_difference_in_changes_between_members_as_percent_of_their_mean_size": 10.8}, "ωB97M-V against r²SCAN+rVV10": {"on_each_member's_sign": {"agree": 2, "disagree": 0}, "on_each_pair's_order": {"agree": 1, "disagree": 0}, "mean_difference": 0.19, "mean_absolute_difference_as_percent_of_the_mean_size": 9.1, "mean_absolute_difference_in_changes_between_members_as_percent_of_their_mean_size": 5.4}, "RPBE against r²SCAN+rVV10": {"on_each_member's_sign": {"agree": 2, "disagree": 0}, "on_each_pair's_order": {"agree": 1, "disagree": 0}, "mean_difference": -0.435, "mean_absolute_difference_as_percent_of_the_mean_size": 20.9, "mean_absolute_difference_in_changes_between_members_as_percent_of_their_mean_size": 29.7}}}]}